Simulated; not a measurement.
{"formula": "Cu2Au5Si", "space_group": "Cmcm", "property": "orbital make-up of the electronic states", "method": {"name": "r²SCAN, with Löwdin's projections of the states", "program": "our DFT code", "known_error": "In our tests on 61 crystals, our DFT code and VASP agreed within 0.05 eV on a centre and 1 point on a share nine times in ten, but another choice of orbitals often changes a share by 10 to 60% of itself, and typically moves a centre by 0.1 eV, or by 0.3 for an early metal's d and 0.7 for a metal's p."}, "notes": ["Our DFT code projects the states on free atoms' orbitals, made orthogonal by Löwdin's method, and our own script averages over energy, so counts and shares are approximate.", "A shell's centre is the mean energy of the middle 80% of its filled states, over all its element's atoms, and its marks are the means around their 10% and 90% points. Its count includes its share of the bonds, so a formally empty shell has one too.", "Energies are from the Fermi level, and states are counted down to −12 eV, or −17 for Si 3p. A shell may have gaps between its marks, so its centre is a mean and needn't be a level. Weight in a distant band can pull a mark far out, and the centre too.", "Densities of states are of both spins, and are converged to about 5%, except beside narrow peaks and in dips. Those at the Fermi level are averaged over about 0.1 eV, so beside a steep edge they take in its tail.", "These states are calculated without spin–orbit coupling, which would split Au 5d."], "caution": "Some of these results are doubtful; see the notes after them.", "structure": {"cell": {"a": 4.091, "b": 9.194, "c": 13.341}, "sites": [["Cu", "8f", 0, 0.2485, 0.1544], ["Au", "4c", 0, 0.5199, 0.25], ["Au", "8f", 0, 0.0464, 0.6044], ["Au", "8f", 0, 0.349, 0.5381], ["Si", "4c", 0, 0.7852, 0.25]], "relaxed_in": "r²SCAN", "starting_structure": "a calculated one from the Alexandria database"}, "values": {"filled_shells": {"Cu 3d": {"electrons_per_atom": 9.8, "centre_eV": -3.14, "lower_mark_eV": -4.8, "upper_mark_eV": -2.2}, "Au 5d": {"electrons_per_atom": 9.7, "centre_eV": -4.76, "lower_mark_eV": -6.7, "upper_mark_eV": -2.6}, "Si 3p": {"electrons_per_atom": 3.3, "centre_eV": -4.71, "lower_mark_eV": -7.8, "upper_mark_eV": -0.6}}, "states_at_the_fermi_level_per_eV_per_atom": 0.25, "mean_states_per_eV_per_atom_in_ranges_from_the_fermi_level": {"−1.5 to 0 eV": 0.31, "−0.3 to 0 eV": 0.26, "0 to 0.3 eV": 0.28, "0 to 1.5 eV": 0.26}, "shares_at_the_fermi_level_percent": {"Si 3p": 24, "Au 5d": 20, "Cu 3d": 10, "the rest": 47}, "states_at_the_fermi_level_per_eV_per_atom_of_its_element": {"Cu 3d": 0.1, "Au 5d": 0.079, "Si 3p": 0.47}}, "ground_state": {"method": "r²SCAN", "program": "our DFT code", "energy_above_hull_meV_per_atom": 42, "magnetic_order": "none"}, "notes_on_the_results": {"notes": ["Within 1.5 eV of the Fermi level the density of states, per eV and atom and averaged over about 0.1 eV, is highest (0.35) at the lower end of that range. Within 1.5 eV of the Fermi level it is lowest (0.22) at the upper end of that range.", "The rest of the states lies in shells that aren't named, such as most elements' outer s, or in no orbital, as between the atoms. At the Fermi level it is so large that the named shells are a poor description. Most metals' empty p shells aren't projected on, so their neighbours' counts and shares take in part of that weight."]}, "run_times": {"this_property": ["Our DFT code, r²SCAN single point with density of states (16 atoms, 300 k-points, 1,620-point k-mesh for the density of states): 55 s on 16 vCPUs (AMD EPYC)."]}}